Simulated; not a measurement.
{"formula": "LiMnPaO5", "space_group": "C2/c", "property": "orbital make-up of the electronic states", "method": {"name": "r²SCAN+U (U = 1.7 eV on Mn), with Löwdin's projections of the states", "program": "our DFT code", "known_error": "In our tests on eleven compounds of Cr to Ni, VASP's U, which acts on other orbitals than our DFT code's, gave the d states 1 to 9 points more of the valence edge, in one made the lowest empty state another band's, and moved the d states' centre up by up to 0.4 eV and the anion's p down by up to 0.6 in the five where those were compared, while another choice of orbitals often changes a share by 10 to 60% of itself."}, "notes": ["Our DFT code projects the states on free atoms' orbitals, made orthogonal by Löwdin's method, and our own script averages over energy, so counts and shares are approximate.", "A shell's centre is the mean energy of the middle 80% of its filled states, over all its element's atoms, and its marks are the means around their 10% and 90% points. Its count includes its share of the bonds, so a formally empty shell has one too.", "What a shell has below the lowest energy that is counted, as in the 2s bands of N, O and F, is left out, so its count can be short.", "Energies are from the valence-band top, and states are counted down to −12 eV. A shell may have gaps between its marks, so its centre is a mean and needn't be a level. Weight in a distant band can pull a mark far out, and the centre too.", "The U lowers the filled states of the shell that it acts on and raises the empty ones, so these figures depend on its size.", "In reality the 5f states of Pa are much changed by spin–orbit coupling and by correlation, which are left out, so their figures are only a rough guide.", "The shares of the highest filled and the lowest empty state are means over any states that are degenerate with them. Those within 0.3 eV can differ, since a flatter band nearby can outweigh that state.", "The rest of the states lies in shells that aren't named, such as most elements' outer s, or in no orbital, as between the atoms. Most metals' empty p shells aren't projected on, so their neighbours' counts and shares take in part of that weight.", "The d shell of Pa is wide enough to take in part of the neighbours' states, so its weight in the filled states can be too high.", "The remaining notes are on the crystal's structure and ground state.", "Few compounds of Pa have been made, so a missing competing phase is likelier than usual.", "In our tests on oxides, the gap in r²SCAN with a U missed measured ones by 0.5 eV on average, and was about as often too wide as too narrow.", "r²SCAN+U can choose the wrong magnetic order, or give one to a crystal that really has none."], "structure": {"cell": {"a": 6.072, "b": 8.83, "c": 6.694, "beta": 109.44}, "sites": [["Li", "4e", 0, 0.3124, 0.25], ["Mn", "4a", 0, 0, 0], ["Pa", "4e", 0, 0.6455, 0.25], ["O", "4e", 0, 0.904, 0.25], ["O", "8f", 0.1331, 0.1854, 0.1186], ["O", "8f", 0.1788, 0.4473, 0.4533]], "relaxed_in": "r²SCAN+U (U = 1.7 eV on Mn)", "starting_structure": "a calculated one from the Alexandria database"}, "values": {"filled_shells": {"Mn 3d": {"electrons_per_atom": 4.8, "centre_eV": -3.86, "lower_mark_eV": -5.7, "upper_mark_eV": -1.2}, "Pa 6d": {"electrons_per_atom": 1.5, "centre_eV": -3.6, "lower_mark_eV": -5.3, "upper_mark_eV": -1.5}, "Pa 5f": {"electrons_per_atom": 1.5, "centre_eV": -2.02, "lower_mark_eV": -4.1, "upper_mark_eV": -0.6}, "O 2p": {"electrons_per_atom": 4.8, "centre_eV": -2.53, "lower_mark_eV": -4.9, "upper_mark_eV": -0.7}}, "shares_within_0.3_eV_of_the_valence_band_top_percent": {"O 2p": 79, "Mn 3d": 12, "Pa 5f": 5, "Pa 6d": 1, "the rest": 4}, "shares_within_0.3_eV_of_the_conduction_band_bottom_percent": {"Mn 3d": 45, "Pa 5f": 23, "O 2p": 21, "Pa 6d": 2, "the rest": 8}, "shares_of_the_highest_filled_state_percent": {"O 2p": 70, "Mn 3d": 17, "Pa 5f": 7, "the rest": 5}, "shares_of_the_lowest_empty_state_percent": {"Mn 3d": 49, "Pa 5f": 22, "O 2p": 19, "Pa 6d": 1, "the rest": 9}, "other_spins_edge_below_the_valence_band_top_eV": 0.32, "other_spins_edge_above_the_conduction_band_bottom_eV": 0.59, "top_and_bottom_have_opposite_spins": false}, "ground_state": {"method": "r²SCAN+U", "program": "our DFT code", "energy_above_hull_meV_per_atom": 137, "magnetic_order": "ferromagnetic"}, "run_times": {"this_property": ["Our DFT code, r²SCAN+U single point with density of states (16 atoms, 100 k-points, 1,296-point k-mesh for the density of states, spin-polarised): 79 s on 16 vCPUs (Intel Xeon)."]}}